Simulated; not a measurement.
{"formula": "Ta3Ge", "space_group": "P4_2/n", "property": "orbital make-up of the electronic states", "method": {"name": "r²SCAN, with Löwdin's projections of the states", "program": "our DFT code", "known_error": "In our tests on 61 crystals, our DFT code and VASP agreed within 0.05 eV on a centre and 1 point on a share nine times in ten, but another choice of orbitals often changes a share by 10 to 60% of itself, and typically moves a centre by 0.1 eV, or by 0.3 for an early metal's d and 0.7 for a metal's p."}, "notes": ["Our DFT code projects the states on free atoms' orbitals, made orthogonal by Löwdin's method, and our own script averages over energy, so counts and shares are approximate.", "A shell's centre is the mean energy of the middle 80% of its filled states, over all its element's atoms, and its marks are the means around their 10% and 90% points. Its count includes its share of the bonds, so a formally empty shell has one too.", "Energies are from the Fermi level, and states are counted down to −17 eV. A shell may have gaps between its marks, so its centre is a mean and needn't be a level. Weight in a distant band can pull a mark far out, and the centre too.", "Densities of states are of both spins, and are converged to about 5%, except beside narrow peaks and in dips. Those at the Fermi level are averaged over about 0.1 eV, so beside a steep edge they take in its tail.", "The rest of the states lies in shells that aren't named, such as most elements' outer s, or in no orbital, as between the atoms. Most metals' empty p shells aren't projected on, so their neighbours' counts and shares take in part of that weight.", "These states are calculated without spin–orbit coupling, which would split Ta 5d."], "caution": "The crystal's structure or ground state is in some doubt; see the notes after the results.", "values": {"filled_shells": {"Ta 5d": {"electrons_per_atom": 4.0, "centre_eV": -2.2, "lower_mark_eV": -5.3, "upper_mark_eV": -0.5}, "Ge 4s": {"electrons_per_atom": 1.2, "centre_eV": -10.01, "lower_mark_eV": -11.0, "upper_mark_eV": -6.2}, "Ge 4p": {"electrons_per_atom": 3.0, "centre_eV": -4.02, "lower_mark_eV": -6.1, "upper_mark_eV": -1.8}}, "states_at_the_fermi_level_per_eV_per_atom": 0.47, "mean_states_per_eV_per_atom_in_ranges_from_the_fermi_level": {"−1.5 to 0 eV": 0.78, "−0.3 to 0 eV": 0.67, "0 to 0.3 eV": 0.45, "0 to 1.5 eV": 0.52}, "shares_at_the_fermi_level_percent": {"Ta 5d": 88, "Ge 4p": 3, "the rest": 8}, "states_at_the_fermi_level_per_eV_per_atom_of_its_element": {"Ta 5d": 0.56, "Ge 4s": 0.007, "Ge 4p": 0.063}}, "structure": {"origin_choice": 2, "cell": {"a": 10.254, "c": 5.249}, "sites": [["Ta", "8g", 0.0375, 0.562, 0.2349], ["Ta", "8g", 0.1007, 0.2323, 0.03], ["Ta", "8g", 0.151, 0.6647, 0.7169], ["Ge", "8g", 0.0463, 0.2213, 0.5336]], "relaxed_in": "r²SCAN", "starting_structure": "a calculated one from the Materials Project"}, "ground_state": {"method": "r²SCAN", "program": "our DFT code", "energy_above_hull_meV_per_atom": 0, "magnetic_order": "none"}, "notes_on_the_results": {"notes": ["Within 1.5 eV of the Fermi level the density of states, per eV and atom and averaged over about 0.1 eV, is highest (1.05) at −1.15 eV. Within 1.5 eV of the Fermi level it is lowest (0.38) at +0.30 eV.", "The remaining notes are on the crystal's structure and ground state.", "Only estimates put some other structures of this formula higher, so one may still be lower. They rest partly on a stored DFT result in our DFT code's r²SCAN+rVV10, shifted by a fit to the scale of our DFT code's r²SCAN, and partly on a structure that a learned potential relaxed, and DFT didn't."]}, "run_times": {"this_property": ["Our DFT code, r²SCAN single point with density of states (32 atoms, 112 k-points, 637-point k-mesh for the density of states): 2.0 min on 16 vCPUs (AMD EPYC)."]}}